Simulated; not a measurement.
{"formula": "Zr3Ir2PdZn3", "space_group": "P-62m", "property": "Bader charges", "method": {"name": "r²SCAN, with Bader's analysis of the density", "program": "our DFT code", "known_error": "In our tests on over 100 crystals, our DFT code's and VASP's mean charges of an element differed by 0.01 e in the median, and by about 0.3 e at most, in perchlorates, where our DFT code's match a calculation with all the electrons."}, "notes": ["A Bader charge is not an oxidation state: in a salt it's usually smaller, and in an alloy it also counts how the atoms share the space.", "Our own script averages the atoms' charges, and gives any maximum of the density on a bond between two like atoms of a non-metal or metalloid to those atoms.", "Electrons between the atoms, as in an electride, count as an atom's unless the density has a maximum there.", "The values leave out spin–orbit coupling."], "structure": {"cell": {"a": 7.204, "c": 3.417}, "sites": [["Zr", "3f", 0.4074, 0, 0], ["Ir", "2d", "1/3", "2/3", 0.5], ["Pd", "1a", 0, 0, 0], ["Zn", "3g", 0.7352, 0, 0.5]], "relaxed_in": "r²SCAN", "starting_structure": "a calculated one from the Open Quantum Materials Database"}, "values": {"mean_charges_e": {"Zr": 1.68, "Ir": -1.93, "Pd": -1.09, "Zn": -0.04}, "mean_basin_volumes_Å3": {"Zr": 13.7, "Ir": 24.1, "Pd": 20.2, "Zn": 14.7}}, "ground_state": {"method": "r²SCAN", "program": "our DFT code", "energy_above_hull_meV_per_atom": 11, "magnetic_order": "none"}, "run_times": {"this_property": ["Our DFT code, r²SCAN single point with Bader charges (9 atoms, 735 k-points): 40 s on 4 vCPUs (AMD EPYC)."]}}